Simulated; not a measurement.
{"formula": "RhPdP", "space_group": "F-43m", "property": "band gap", "method": {"name": "HSE06, without phonons or spin–orbit coupling", "program": "dft", "known_error": "In our tests HSE06 closed several narrow gaps, of up to 0.3 eV, and an optical one of 0.75 eV. A zero can also be false where the real crystal has a lower symmetry."}, "caution": "The crystal's structure or ground state is in some doubt; see the notes after the results.", "values": {"band_gap_eV": 0.0}, "structure": {"cell": {"a": 5.586}, "sites": [["Rh", "4a", 0, 0, 0], ["Pd", "4b", 0.5, 0.5, 0.5], ["P", "4c", 0.25, 0.25, 0.25]], "relaxed_in": "r²SCAN", "starting_structure": "a calculated one from the Alexandria database"}, "ground_state": {"method": "r²SCAN", "program": "dft", "energy_above_hull_meV_per_atom": 74, "band_gap_eV": 0.0, "magnetic_order": "none"}, "notes_on_the_results": {"notes": ["The remaining notes are on the crystal's structure and ground state.", "The crystal lies 74 meV per atom above another structure of this formula, one built by analogy with a form of NbRhP, in space group Pnma."]}, "run_times": {"this_property": ["HSE06 single point with band energies (3 atoms, 7×7×7 k-mesh, bands at 4 k-points): 12 s on 16 vCPUs (Intel Xeon)."]}}